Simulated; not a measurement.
{"formula": "W2Co3Rh3", "space_group": "P-6m2", "property": "plasma frequency and Fermi velocity", "method": {"name": "r²SCAN", "program": "The DFT code and BoltzTraP2 26.3.1", "known_error": "In our tests on 28 metals, its plasma frequencies missed the measured ones by 13% in the median and were mostly too high, most of all in the magnets Fe and FeSn, at 1.7 and 2.6 times the measured."}, "notes": ["BoltzTraP2 interpolated the bands from 2924 irreducible k-points. The sums over the Fermi surface are at 300 K, without spin–orbit coupling, averaged over magnetic domains. The plasma frequency is Drude's, unscreened. All electrons are taken to have one mean free path λ, which isn't calculated. Correlations that make electrons heavier are left out.", "These are the figures of the magnetic order that is given, and can change much with that order.", "The remaining notes are on the crystal's structure and ground state.", "r²SCAN puts the magnetic metals Cr, Fe and Co too low in energy beside many of their compounds, so one that has been made can seem unstable, most of all where that element is among its competing phases.", "r²SCAN can give a metal moments that are too large, or that the real one lacks, and can choose the wrong order."], "caution": "The crystal's structure or ground state is in some doubt; see the notes after the results.", "values": {"plasma_frequency_eV": 2.96, "rms_fermi_velocity_1e5_m_per_s": 2.81, "resistivity_times_mean_free_path_1e-16_ohm_m2": 18.7, "lowest_plasma_frequency_eV": 2.76, "highest_plasma_frequency_eV": 3.05, "resistivity_times_mean_free_path_along_best_axis_1e-16_ohm_m2": 18.5, "resistivity_times_mean_free_path_along_worst_axis_1e-16_ohm_m2": 19.3}, "structure": {"cell": {"a": 5.321, "c": 4.25}, "sites": [["W", "1a", 0, 0, 0], ["W", "1d", "1/3", "2/3", 0.5], ["Co", "3j", 0.4979, 0.5021, 0], ["Rh", "3k", 0.8307, 0.1693, 0.5]], "relaxed_in": "r²SCAN", "starting_structure": "a calculated one from the Open Quantum Materials Database"}, "ground_state": {"method": "r²SCAN", "program": "dft", "energy_above_hull_meV_per_atom": 86, "magnetic_order": "antiferromagnetic", "kind_of_order_is_decided_in_this_method": false}, "notes_on_the_results": {"notes": ["The plasma frequency is 3.05 eV in the ab plane and 2.76 along c, with a root mean square of 2.96. On their own k-mesh, these sums have 0.55 states per eV and atom at the Fermi level.", "The resistivity times λ is 18.5 × 10⁻¹⁶ Ω m² in the ab plane and 19.3 along c, with a harmonic mean of 18.7.", "The remaining notes are on the crystal's structure and ground state.", "The magnetic order is undecided, since the lowest states are too close to rank with confidence.", "In its magnetic order, a distortion shifts atoms by up to 0.02 Å, which is averaged out in the structure that is given."]}, "run_times": {"this_property": ["r²SCAN single point with band energies, 20 runs (16 atoms, 600 k-points, spin-polarised): from 79 s (bands at 75 k-points) to 5.0 min (bands at 365 k-points) on 16 vCPUs (Intel Xeon), summing to 57 min.", "BoltzTraP2, band interpolation and Boltzmann transport, 5 runs (16 atoms, 20 bands): from 5 s (75 irreducible k-points) to 59 s (2,924 irreducible k-points) on 4 vCPUs (Intel Xeon), summing to 88 s.", "Together these used 15 vCPU-hours."]}}